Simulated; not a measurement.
{"formula": "GdY15O24", "space_group": "C2", "property": "spontaneous polarisation and its reversal", "method": {"name": "r²SCAN, by the Berry phase along a path from a relaxed non-polar structure, at 0 K", "program": "The DFT code, with our own scripts for that structure, the path, the branch and the barrier", "known_error": "In our tests on 22 ferroelectric phases, the polarisation at 0 K was typically 28% from the one measured at finite temperature and usually too high, by half or more in all five with barriers under 5 meV per atom. At worst it was 6.6 times the measured one in SrBi₂Ta₂O₉ and 3.5 times in Sn₂P₂S₆, or 1.9 and 2.3 times other published values, which we took up only after seeing those misses. No measurement tests the barrier or the field."}, "notes": ["The polarisation by this route is the change from the reference, a non-polar structure halfway to the reversed crystal, on the one branch that the Berry phase follows over 11 points of a path from there to the crystal, which are interpolated and not relaxed. It is the charge that this route carries, and one that moves other atoms, or turns whole molecules, can give another size or the opposite sign.", "The reference was relaxed with its symmetry held, and is given with its own axes, origin and order of sites.", "The shifts of the crystal's sites run from the reference to the crystal, and are measured from the mean of the O atoms.", "The ideal field comes from the path's steepest slope of the energy against the polarisation, with the whole crystal turning over at once. Real crystals switch at far lower fields, by moving the walls between domains, if they don't break down first.", "Of six far references that were found, DFT was given only the two that a learned potential, PET-OMat, chose after relaxing each itself. No value here is the potential's.", "Beside a near reference, a far one is taken for the top of the polar well only where a firm path with a low barrier leads to it.", "The remaining notes are on the crystal's structure and ground state.", "The gap in r²SCAN is typically 20 to 30% too narrow, by our tests.", "r²SCAN can choose the wrong magnetic order, or give one to a crystal that really has none."], "caution": "Some of these results are doubtful; see the notes after them.", "structure": {"cell": {"a": 15.011, "b": 10.625, "c": 10.62, "beta": 134.96}, "sites": [["Gd", "2a", 0, -0.0004, 0], ["Y", "2a", 0, 0.5005, 0], ["Y", "2b", 0, 0.4352, 0.5], ["Y", "2b", 0, 0.9353, 0.5], ["Y", "4c", 0.0329, 0.2183, 0.7827], ["Y", "4c", 0.0325, 0.7172, 0.283], ["Y", "4c", 0.2494, 0.2171, 0.7489], ["Y", "4c", 0.2494, 0.4675, 0.5315], ["Y", "4c", 0.2498, 0.4679, 0.0327], ["Y", "4c", 0.2496, 0.7183, 0.7494], ["O", "4c", 0.1091, 0.0878, 0.7074], ["O", "4c", 0.1093, 0.3479, 0.0111], ["O", "4c", 0.1092, 0.5879, 0.5111], ["O", "4c", 0.1108, 0.8459, 0.2106], ["O", "4c", 0.1194, 0.3164, 0.4789], ["O", "4c", 0.1202, 0.6197, 0.9797], ["O", "4c", 0.12, 0.8165, 0.7607], ["O", "4c", 0.1213, 0.1201, 0.264], ["O", "4c", 0.1521, 0.3586, 0.7819], ["O", "4c", 0.1514, 0.5764, 0.2813], ["O", "4c", 0.1515, 0.8585, 0.5218], ["O", "4c", 0.1532, 0.0789, 0.0223]], "relaxed_in": "r²SCAN", "starting_structure": "a guess, made by putting other elements into another crystal's structure, and relaxing or resizing it with learned potentials"}, "values": {"spontaneous_polarisation_μC_per_cm2": null, "switching_barrier_upper_bound_meV_per_atom": 163, "polar_well_depth_upper_bound_meV_per_atom": 124, "ideal_switching_field_upper_bound_MV_per_cm": 104, "polarisation_by_this_route_μC_per_cm2": 56.7, "its_components_along_the_axes_μC_per_cm2": {"b": 56.7}, "quanta_between_branches_μC_per_cm2": {"b": 28.4}, "shifts_along_the_polarisation_Å": {"Gd": 0.78, "Y1": 0.79, "Y2": 0.19, "Y3": 0.01, "Y4": 0.03, "Y5": 0.74, "Y6": 0.85, "Y7": 0.32, "Y8": 0.56, "Y9": 0.14, "O1": 0.04, "O2": -0.09, "O3": 0.17, "O4": 0.56, "O5": 0.5, "O6": -1.2, "O7": 0.38, "O8": 0.01, "O9": -0.83, "O10": 0.86, "O11": -0.61, "O12": 0.21}, "reference_band_gap_eV": 4.03, "reference_energy_above_the_crystal_meV_per_atom": 124, "reference_structure": {"space_group": "I-4", "cell": {"a": 11.23, "c": 9.215}, "sites": [["Gd", "2a", 0, 0, 0], ["Y", "2b", 0, 0, 0.5], ["Y", "4f", 0, 0.5, 0.0085], ["Y", "8g", 0.0024, 0.2533, 0.7213], ["Y", "8g", 0.0245, 0.245, 0.2894], ["Y", "8g", 0.2133, 0.2468, 0.9889], ["O", "8g", 0.1033, 0.378, 0.8547], ["O", "8g", 0.1037, 0.3319, 0.5105], ["O", "8g", 0.1084, 0.8573, 0.5695], ["O", "8g", 0.1175, 0.3776, 0.1574], ["O", "8g", 0.1176, 0.8697, 0.8672], ["O", "8g", 0.1248, 0.8602, 0.1934]]}}, "ground_state": {"method": "r²SCAN", "program": "dft", "energy_above_hull_meV_per_atom": 0, "magnetic_order": "ferromagnetic", "kind_of_order_is_decided_in_this_method": false}, "notes_on_the_results": {"notes": ["The polarisation is given as this route's and not as the crystal's, since the crystal nearly has a centre of symmetry but for the order of its elements. The route takes ions to other sites, and the crystal's own distortion may give far less.", "The path has a hump, 53% of the way from the crystal to the reference. It may be far smaller or absent on a better path, and another route could be easier. Without the hump, the barrier would be the reference's own height.", "The path has a gap at every point that was calculated.", "Another reference, in space group F222, lies 165 meV per atom above the crystal. Its unrelaxed path's barrier is 165 meV per atom. By that route the polarisation would be 56.9 μC/cm² along −b, since other atoms end in other places, and so more or less charge is carried across the crystal.", "The search went on to far references, which take a large shear, or a shift of over 1.2 Å for some atom or 0.56 Å as a root mean square. Their paths' values are printed only for comparison, since a real crystal may well not switch by so long a route.", "A far one, in space group F222, lies 308 meV per atom above the crystal. Its unrelaxed path's barrier is 308 meV per atom, and it carries 14.1 μC/cm².", "A far one, in space group R-3, lies 0.6 meV per atom above the crystal. Its unrelaxed path's barrier is 427 meV per atom, and it carries 0.1 μC/cm².", "The remaining notes are on the crystal's structure and ground state.", "The magnetic order is undecided, since the lowest states are too close to rank with confidence. The spins lie 9.2 Å or more apart and hardly couple, so they would be paramagnetic at all but the lowest temperatures."]}, "run_times": {"this_property": ["r²SCAN relaxation, 10 runs (40 atoms, spin-polarised): from 18 s (16 k-points, 2 steps) to 75 s (3×3×3 k-mesh, 8 steps) on 16 vCPUs (AMD EPYC), summing to 7.6 min.", "r²SCAN single point, 5 runs (40 atoms, 4×4×4 k-mesh, spin-polarised): 31 to 54 s each on 16 vCPUs (AMD EPYC), summing to 3.7 min.", "r²SCAN single point with band energies, 8 runs (40 atoms, 4×4×4 k-mesh, spin-polarised): from 40 s (bands at 25 k-points) to 2.0 min (bands at 16 k-points) on 16 vCPUs (AMD EPYC), summing to 10 min.", "r²SCAN single point with Berry-phase polarisation, 55 runs (40 atoms, 3×3×3 k-mesh, spin-polarised): 2.1 to 6.5 min each on 16 vCPUs (AMD EPYC), summing to 3.9 h.", "The learned potential PET-OMat, screening of polarisation-switching paths (40 atoms, 6 paths): 37 s on 4 vCPUs (AMD EPYC).", "Together these used 69 vCPU-hours."]}}